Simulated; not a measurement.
{"case": "N in place of Si at the interface of Ti₅Si₃(0001) on Si(111)", "method": "The results below are calculated by density functional theory, and not measured. Each follows the name of its functional. The learned potential PET-MAD relaxed 271 starting structures. From its lowest, undistorted sites, forms found in other regions and displacements of the best, r²SCAN in our DFT code (PAW, 500 eV, Gaussian smearing of 0.1 eV) relaxed 25 to 0.02 eV/Å on a shifted 3×3 k-mesh, and gave the listed sites' values on 6×6. The slab has a dipole correction. Its two ends are held, at the distance that PET-MAD's relaxation or else the clean cell gave, unless r²SCAN's stress across it was over 0.3 GPa and so reset that. HSE06, also in our DFT code, ran on the whole cell at r²SCAN's structures. Its value is its difference from r²SCAN on 4×4, added to r²SCAN's. Taking that on 3×3 instead moves the energies and shifts that are given by up to 0.01 eV. For 5 of HSE06's sites our DFT code warned that a state with a gap or unpaired electrons might lie lower, which wasn't pursued. Band edges are the bulk crystal's in the same functional, placed in the cell by the potential at its atoms. For the lower density, only each region's lowest site, and any undistorted rival of a distorted one, were relaxed again by r²SCAN in a wider cell, with spin where they had it and values on 3×3. The meshes leave a change of under about 0.03 eV between the densities unresolved. A site has spin only where a moment is given. Nothing has spin–orbit coupling.", "check_against_measurements": "This method failed its check against measurements: r²SCAN missed 14 segregation and partition energies at silicides and germanides by 0.46 eV (root mean square), against 0.28 eV for guessing zero, though nearly all of those rest on one study each and about half weren't at equilibrium. Its shifts at the lowest site missed 22 measured changes in the effective barrier, mostly at unknown densities of dopant, by 0.26 eV, against 0.29 eV for guessing no change, and had the right sign for only 11 of the 15 that were 0.1 eV or more. No measurement tested the segregation energy from the semiconductor's interior, which site is lowest, the barriers themselves, or any value in HSE06 or at the lower density.", "numerical_checks": "In 24 cases at contacts, r²SCAN single points in VASP came within 0.08 eV of our DFT code's for one segregation energy each and any shift, and a finer k-mesh moved those by up to 0.04 eV. A longer search found no lower site for that energy but for a form of Se in Si that only a dense sheet can take. A slab thinner by a fifth moved four dopants' energies at one contact by up to 0.07 eV from the semiconductor's interior and 0.13 eV from the metal's.", "limits": "This is one ordered interface at 0 K, with one dopant atom in each cell. It has no steps, dislocations, vacancies, clusters or second phases, which can dominate a real sample, and nothing tests whether so much of the dopant would dissolve.", "interface": "Calculated figures here are r²SCAN's, unless another method is named. Ti₅Si₃ (Mn₅Si₃ type, space group P6_3/mcm, with a = 7.45 and c = 5.11 Å before straining) is laid with its (0001) face on Si(111), and its [1 −1 0 0] direction along the semiconductor's [1 1 −2]. The semiconductor has r²SCAN's own lattice, and the contact is strained to fit it, by +3.4% both along that direction and across it. That leaves it under a mean tension of 7.8 GPa, which a relaxed film lacks. That stress lowers a dopant's energy inside the contact by about 0.24 eV for each 5 Å³ that it adds, and does the opposite for one that shrinks the crystal. This orientation was picked because it fits a small cell, and needn't be the one in which a real film grows. The Si ends in a plane of 3 Si (a whole one has 4). The next plane has 3 Ti and 3 Si, and the one over it 2 Ti and 1 Si. At the interface, 1 Si lies off the contact's own sites, and is counted with it. The bonds from the semiconductor to the contact, up to 1.2 times the sum of the covalent radii, are 12 Si–Ti of 2.56 to 3.01 Å and 3 Si–Si of 2.37 to 2.53 Å. The slab has 29 Å of the semiconductor under 16 Å of the contact. The contact's far face is held on the strained crystal's sites, and is bare. The clean slab is calculated without spin, though r²SCAN would give the contact moments of up to 0.5 μB an atom. Hydrogen closes every bond of the semiconductor's far face. The learned potential PET-MAD searched over where each crystal ends and how the two lie, with single atoms of Ti and Si added or removed, and r²SCAN relaxed 10 of its lowest structures. The lowest of those was taken. Short anneals with that potential then found no lower arrangement of the same atoms. The search may have missed a lower structure, and kept only abrupt ones, so any mixing or further reaction of the two crystals is left out. The structure wasn't compared with a measured one.", "definitions": "The segregation energy is that of the cell with N on the lowest site found at the interface, less that with it on the lowest found in one side's interior, both in place of Si. It is negative where the dopant prefers the interface, which reaches from about 4.2 Å under the boundary to 4.1 Å over it. The boundary is the height at which Si, below, meets Ti₅Si₃. The energies in sites count from that lowest site at the interface. Every cell is neutral and has one dopant, so in an interior too the dopants form a sheet. Its carriers can pass to the other side, 1 to 2 nm away, so that reference isn't a bulk crystal's at a set Fermi level. The shift is the doped cell's barrier for electrons less the clean cell's, from the electrostatic potential at the deep atoms of each side, so that it includes any band bending in the first 1 to 2 nm. The barrier for holes changes by as much the other way. A barrier lies between the Fermi level and a band edge of bulk Si, and is negative where the Fermi level is in that band. N was also tried in place of Ti or as an interstitial, with DFT only where the potential put that near the lowest. Sites that replace different atoms are compared at the chemical potentials that the crystals Si and Ti₅Si₃ set.", "warnings": ["In r²SCAN the fit leaves Ti₅Si₃ under a mean tension of 7.8 GPa, which can move a misfitting dopant's energy there by tenths of an eV from a relaxed film's.", "Some of these results are doubtful; see the notes after them."], "dopant_density_in_1e14_per_cm2": 1.95, "segregation_energy_eV": {"from the interior of Si": {"r2SCAN": -4.18, "HSE06": -4.18}, "from the interior of Ti₅Si₃": {"r2SCAN": -3.82, "HSE06": -4.0}}, "electron_barrier_shift_eV": {"r2SCAN": -0.08, "HSE06": -0.11}, "lowest_site_at_the_interface": {"relaxed_in": "r2SCAN", "place": "the second atomic layer of Ti₅Si₃", "sort": "in place of Si", "height_over_the_boundary_A": 2.2, "neighbours": "6 Ti at 2.06 to 2.36 Å", "replaces_atom": 104}, "partition_energy_eV": {"inside Ti₅Si₃ less inside Si": {"r2SCAN": -0.36, "HSE06": -0.19}}, "barriers_eV": {"r2SCAN": {"clean": {"for electrons": 0.5, "for holes": 0.28}, "doped": {"for electrons": 0.42, "for holes": 0.36}}, "HSE06": {"clean": {"for electrons": 0.67, "for holes": 0.49}, "doped": {"for electrons": 0.56, "for holes": 0.6}}}, "at_a_lower_density_in_r2SCAN": {"dopant_density_in_1e14_per_cm2": 0.49, "segregation_energy_eV": {"from the interior of Si": -4.35, "from the interior of Ti₅Si₃": -3.9}, "electron_barrier_shift_eV": -0.02, "neighbours_at_the_interface": "6 Ti at 2.02 to 2.41 Å"}, "over_all_sorts_of_site_in_r2SCAN": {"lowest_sort": {"at the interface": "as an interstitial", "inside Si": "as an interstitial", "inside Ti₅Si₃": "as an interstitial"}, "segregation_energy_eV": {"from the interior of Si": -4.78, "from the interior of Ti₅Si₃": 0.33}, "electron_barrier_shift_eV": 0.01}, "sites": [{"relaxed_in": "r2SCAN", "place": "the interior of Si", "sort": "in place of Si", "height_over_the_boundary_A": -16.2, "neighbours": "3 Si at 1.84 to 1.87 Å", "replaces_atom": 35, "moved_off_that_site_A": 0.5, "counts_as_the_interface": false, "energy_eV": {"r2SCAN": 4.18, "HSE06": 4.18}}, {"relaxed_in": "r2SCAN", "place": "the interior of Si", "sort": "as an interstitial", "height_over_the_boundary_A": -15.7, "neighbours": "3 Si at 1.72 to 1.77 Å", "largest_move_of_another_atom_A": 0.7, "counts_as_the_interface": false, "energy_eV": {"r2SCAN": 3.9}, "raises_the_upper_ends_levels_against_the_lowers_by_eV": {"r2SCAN": 0.32}}, {"relaxed_in": "r2SCAN", "place": "the sixth atomic layer of Si", "sort": "in place of Si", "height_over_the_boundary_A": -7.9, "neighbours": "3 Si at 1.82 to 1.85 Å", "replaces_atom": 40, "moved_off_that_site_A": 0.5, "counts_as_the_interface": false, "energy_eV": {"r2SCAN": 3.96}}, {"relaxed_in": "r2SCAN", "place": "the third atomic layer of Si", "sort": "in place of Si", "height_over_the_boundary_A": -4.0, "neighbours": "3 Si at 1.76 to 1.82 Å", "replaces_atom": 70, "moved_off_that_site_A": 0.6, "largest_move_of_another_atom_A": 0.9, "counts_as_the_interface": true, "energy_eV": {"r2SCAN": 3.58, "HSE06": 3.41}, "electron_barrier_shift_eV": {"r2SCAN": -0.12, "HSE06": -0.15}}, {"relaxed_in": "r2SCAN", "place": "the first atomic layer of Si", "sort": "in place of Si", "height_over_the_boundary_A": -0.8, "neighbours": "3 Si at 1.80 to 1.91 Å and 1 Ti at 2.23 Å", "replaces_atom": 79, "moved_off_that_site_A": 0.7, "largest_move_of_another_atom_A": 0.8, "counts_as_the_interface": true, "energy_eV": {"r2SCAN": 2.66}, "electron_barrier_shift_eV": {"r2SCAN": 0.02}}, {"relaxed_in": "r2SCAN", "place": "the first atomic layer of Si", "sort": "in place of Si", "height_over_the_boundary_A": -0.4, "neighbours": "2 Si at 1.83 to 1.89 Å and 2 Ti at 2.01 to 2.15 Å", "replaces_atom": 79, "moved_off_that_site_A": 0.8, "an_atom_beside_it_bonds_to_one_beside_its_copy_in_the_next_cell": true, "largest_move_of_another_atom_A": 0.8, "counts_as_the_interface": true, "energy_eV": {"r2SCAN": 2.01}, "electron_barrier_shift_eV": {"r2SCAN": null}}, {"relaxed_in": "r2SCAN", "place": "the second atomic layer of Ti₅Si₃", "sort": "in place of Si", "height_over_the_boundary_A": 2.2, "neighbours": "6 Ti at 2.06 to 2.36 Å", "replaces_atom": 104, "counts_as_the_interface": true, "energy_eV": {"r2SCAN": 0.0, "HSE06": 0.0}, "electron_barrier_shift_eV": {"r2SCAN": -0.08, "HSE06": -0.11}}, {"relaxed_in": "r2SCAN", "place": "the interface", "sort": "as an interstitial", "height_over_the_boundary_A": 4.8, "neighbours": "6 Ti at 2.12 to 2.19 Å", "counts_as_the_interface": true, "energy_eV": {"r2SCAN": -0.88, "HSE06": -0.98}, "electron_barrier_shift_eV": {"r2SCAN": 0.01, "HSE06": 0.01}}, {"relaxed_in": "r2SCAN", "place": "the interior of Ti₅Si₃", "sort": "as an interstitial", "height_over_the_boundary_A": 7.2, "neighbours": "6 Ti at 2.17 to 2.18 Å", "counts_as_the_interface": false, "energy_eV": {"r2SCAN": -1.21}}, {"relaxed_in": "r2SCAN", "place": "the interior of Ti₅Si₃", "sort": "in place of Si", "height_over_the_boundary_A": 8.5, "neighbours": "4 Ti at 1.96 to 2.33 Å", "replaces_atom": 112, "moved_off_that_site_A": 1.0, "counts_as_the_interface": false, "energy_eV": {"r2SCAN": 3.82, "HSE06": 4.0}}, {"relaxed_in": "r2SCAN", "place": "the interior of Ti₅Si₃", "sort": "as an interstitial", "height_over_the_boundary_A": 9.8, "neighbours": "6 Ti at 2.17 to 2.18 Å", "counts_as_the_interface": false, "energy_eV": {"r2SCAN": -1.16}}], "change_in_an_electrons_potential_energy": {"about": "In r²SCAN, with the dopant on that lowest site: the median over the other atoms in slices of 4 Å, against the deep atoms of Si.", "height_over_the_boundary_A": [-29, -26, -22, -18, -14, -10, -6, -2, 2, 6, 10, 14, 16], "eV": [0.0, 0.0, 0.0, 0.0, 0.0, 0.0, 0.0, -0.04, 0.0, 0.11, 0.08, 0.08, 0.07]}, "why_null": ["For a shift in sites: a site's form may exist only in a dense sheet, and no wider cell bore it out."], "structures": {"about": "Cartesian positions in Å, both relaxed in r²SCAN. The doped one has the lowest site at the interface, and began from PET-MAD's relaxed structure. Atoms count from 1.", "cell": [[7.6993, 0.0, 0.0], [-3.8496, 6.6678, 0.0], [0.0, 0.0, 60.2608]], "boundary_z": 37.68, "held_atoms": [1, 2, 8, 9, 15, 16, 22, 23, 29, 30, 31, 32, 131, 132, 133, 134, 135, 136, 137, 138], "clean": ["Si -1.913 3.333 7.995", "Si 0.012 4.444 8.754", "Si 0.012 4.442 11.109", "Si 1.936 5.553 11.896", "Si 1.936 5.551 14.253", "Si -3.838 6.663 15.038", "Si -3.838 6.661 17.394", "Si -3.838 6.667 7.996", "Si 1.937 1.110 8.755", "Si 1.937 1.108 11.110", "Si 3.861 2.219 11.897", "Si 3.862 2.217 14.255", "Si -1.913 3.329 15.040", "Si -1.913 3.328 17.397", "Si 1.937 3.333 7.995", "Si 3.862 4.444 8.755", "Si 3.862 4.442 11.110", "Si -1.913 5.553 11.896", "Si -1.913 5.551 14.253", "Si 0.011 6.662 15.040", "Si 0.011 6.661 17.398", "Si 0.012 6.667 7.995", "Si 5.786 1.110 8.755", "Si 5.787 1.108 11.110", "Si 0.012 2.219 11.896", "Si 0.012 2.218 14.253", "Si 1.936 3.329 15.040", "Si 1.936 3.328 17.397", "H -1.914 3.333 6.500", "H -3.838 6.666 6.501", "H 1.938 3.333 6.500", "H 3.862 0.000 6.500", "Si 1.935 1.105 18.182", "Si 1.934 1.103 20.539", "Si 3.861 2.214 21.319", "Si 3.861 2.211 23.674", "Si -1.919 3.324 24.467", "Si -1.922 3.321 26.823", "Si 0.011 4.428 27.583", "Si 0.011 4.418 29.929", "Si 1.910 5.543 30.739", "Si 0.011 4.438 18.187", "Si 0.011 4.437 20.546", "Si 1.938 5.550 21.328", "Si 1.939 5.548 23.686", "Si -3.839 6.658 24.489", "Si -3.838 6.657 26.855", "Si 1.947 1.107 27.620", "Si 1.957 1.110 29.981", "Si 3.867 2.212 30.849", "Si 5.787 1.104 18.181", "Si 5.787 1.103 20.538", "Si 0.010 2.213 21.331", "Si 0.010 2.210 23.690", "Si 1.939 3.323 24.463", "Si 1.942 3.321 26.817", "Si 3.857 4.427 27.634", "Si 3.855 4.422 30.001", "Si -1.897 5.542 30.714", "Si 3.861 4.439 18.181", "Si 3.861 4.437 20.538", "Si -1.916 5.549 21.328", "Si -1.918 5.548 23.686", "Si 0.010 6.658 24.463", "Si 0.010 6.656 26.818", "Si 5.773 1.104 27.618", "Si 5.765 1.103 29.977", "Si 0.007 2.201 30.727", "Si 1.878 5.535 33.091", "Si 3.869 6.615 33.716", "Si 3.847 6.447 36.024", "Si 1.733 1.111 37.039", "Si 3.878 2.238 33.247", "Si -1.846 3.363 33.961", "Si -1.551 3.440 36.352", "Si -0.151 6.390 36.385", "Si -1.858 5.531 33.056", "Si 3.844 -0.011 33.999", "Si 5.790 1.057 36.648", "Si 0.009 2.220 33.074", "Si 1.893 3.337 33.921", "Si 1.706 3.359 36.288", "Si 3.929 4.154 36.874", "Ti 1.299 1.754 39.672", "Ti 5.017 3.960 39.640", "Ti 0.149 4.449 38.188", "Ti 6.133 1.225 41.178", "Ti -0.668 6.205 41.246", "Ti 2.320 4.495 41.277", "Si -1.083 2.188 38.733", "Si -1.732 6.134 38.918", "Si 2.591 3.771 38.798", "Si -0.259 3.547 41.033", "Si -3.319 6.216 41.064", "Si 3.613 2.169 41.117", "Ti 5.141 3.977 42.354", "Ti 1.297 1.763 42.362", "Ti 0.325 4.500 43.645", "Ti 3.242 6.192 43.642", "Ti 4.179 1.201 43.654", "Si -1.043 2.141 43.646", "Si -1.725 6.196 43.679", "Si 2.815 3.572 43.682", "Si 1.278 6.099 39.729", "Ti 3.425 6.341 38.553", "Ti 4.048 1.268 38.544", "Ti 1.293 1.748 44.930", "Ti 5.152 3.966 44.923", "Ti 6.123 1.208 46.183", "Ti -0.643 6.193 46.192", "Ti 2.271 4.511 46.185", "Si -0.207 3.588 46.186", "Si -3.386 6.192 46.185", "Si 3.645 2.132 46.187", "Ti 5.150 3.969 47.450", "Ti 1.301 1.746 49.962", "Ti 1.300 1.747 47.450", "Ti 5.148 3.968 49.965", "Ti 0.331 4.515 48.718", "Ti 3.240 6.194 48.719", "Ti 4.180 1.204 48.721", "Ti 6.120 1.204 51.234", "Ti -0.637 6.191 51.234", "Ti 2.268 4.513 51.234", "Si -1.043 2.136 48.707", "Si -1.713 6.192 48.710", "Si 2.807 3.585 48.707", "Si -0.207 3.579 51.260", "Si -3.384 6.192 51.260", "Si 3.643 2.134 51.262", "Ti 5.151 3.969 52.498", "Ti 1.302 1.746 52.498", "Ti 0.330 4.508 53.761", "Ti 3.246 6.192 53.761", "Ti 4.179 1.207 53.761", "Si -1.043 2.130 53.761", "Si -1.708 6.192 53.761", "Si 2.806 3.586 53.761"], "doped": ["Si -1.913 3.333 8.219", "Si 0.012 4.444 8.978", "Si 0.026 4.445 11.333", "Si 1.952 5.556 12.121", "Si 1.962 5.557 14.478", "Si -3.810 6.668 15.264", "Si -3.799 6.669 17.621", "Si -3.838 6.667 8.219", "Si 1.937 1.110 8.978", "Si 1.951 1.111 11.334", "Si 3.877 2.222 12.123", "Si 3.888 2.223 14.481", "Si -1.885 3.335 15.266", "Si -1.874 3.336 17.625", "Si 1.937 3.333 8.219", "Si 3.862 4.444 8.979", "Si 3.876 4.444 11.334", "Si -1.898 5.556 12.121", "Si -1.886 5.557 14.478", "Si 0.039 6.668 15.267", "Si 0.050 6.668 17.625", "Si 0.012 6.667 8.218", "Si 5.786 1.110 8.979", "Si 5.800 1.111 11.334", "Si 0.027 2.222 12.121", "Si 0.038 2.223 14.478", "Si 1.963 3.335 15.266", "Si 1.974 3.336 17.625", "H -1.914 3.333 6.724", "H -3.838 6.666 6.724", "H 1.938 3.333 6.724", "H 3.862 0.000 6.724", "Si 1.975 1.113 18.409", "Si 1.986 1.113 20.766", "Si 3.913 2.224 21.547", "Si 3.924 2.224 23.902", "Si -1.854 3.336 24.693", "Si -1.846 3.336 27.047", "Si 0.087 4.442 27.810", "Si 0.096 4.434 30.154", "Si 2.000 5.558 30.949", "Si 0.051 4.447 18.416", "Si 0.063 4.447 20.776", "Si 1.991 5.560 21.558", "Si 2.004 5.562 23.918", "Si -3.773 6.671 24.724", "Si -3.761 6.673 27.092", "Si 2.027 1.124 27.857", "Si 2.050 1.129 30.220", "Si 3.959 2.232 31.101", "Si 5.827 1.112 18.409", "Si 5.838 1.113 20.766", "Si 0.064 2.223 21.560", "Si 0.074 2.222 23.920", "Si 2.005 3.336 24.692", "Si 2.019 3.336 27.047", "Si 3.937 4.439 27.863", "Si 3.947 4.436 30.229", "Si -1.807 5.559 30.946", "Si 3.901 4.447 18.409", "Si 3.912 4.448 20.767", "Si -1.864 5.560 21.558", "Si -1.854 5.562 23.917", "Si 0.076 6.672 24.694", "Si 0.087 6.673 27.050", "Si 5.851 1.122 27.854", "Si 5.855 1.126 30.215", "Si 0.102 2.221 30.965", "Si 1.985 5.552 33.292", "Si 3.954 6.624 33.961", "Si 3.956 6.518 36.272", "Si 1.930 1.131 37.118", "Si 3.992 2.265 33.514", "Si -1.717 3.389 34.213", "Si -1.426 3.522 36.614", "Si 0.004 6.400 36.576", "Si -1.771 5.550 33.287", "Si 3.955 -0.010 34.201", "Si 5.858 1.117 36.819", "Si 0.121 2.230 33.315", "Si 1.997 3.374 34.163", "Si 1.771 3.429 36.536", "Si 4.047 4.228 37.077", "Ti 1.254 1.693 39.778", "Ti 5.040 3.929 39.732", "Ti 0.287 4.553 38.553", "Ti 6.021 1.069 41.203", "Ti -0.494 6.178 41.145", "Ti 2.153 4.654 41.126", "Si -1.034 2.215 38.842", "Si -1.883 6.124 38.971", "Si 2.736 3.473 38.888", "Si -0.312 3.473 41.113", "Si -3.300 6.172 41.144", "Si 3.541 2.212 41.176", "Ti 5.117 3.951 42.398", "Ti 1.250 1.735 42.403", "Ti 0.299 4.497 43.646", "Ti 3.220 6.187 43.653", "Ti 4.150 1.207 43.662", "Si -1.075 2.126 43.659", "Si -1.739 6.186 43.636", "Si 2.775 3.579 43.621", "N 1.276 6.173 39.962", "Ti 3.057 6.207 38.820", "Ti 4.200 0.960 38.841", "Ti 1.281 1.743 44.926", "Ti 5.123 3.969 44.924", "Ti 6.104 1.207 46.196", "Ti -0.665 6.190 46.190", "Ti 2.255 4.506 46.184", "Si -0.224 3.586 46.175", "Si -3.407 6.191 46.183", "Si 3.626 2.129 46.188", "Ti 5.137 3.967 47.450", "Ti 1.292 1.747 49.965", "Ti 1.281 1.748 47.452", "Ti 5.142 3.969 49.964", "Ti 0.318 4.512 48.709", "Ti 3.232 6.192 48.715", "Ti 4.166 1.206 48.714", "Ti 6.115 1.204 51.235", "Ti -0.642 6.191 51.231", "Ti 2.264 4.514 51.233", "Si -1.056 2.132 48.711", "Si -1.721 6.192 48.709", "Si 2.792 3.585 48.706", "Si -0.212 3.579 51.260", "Si -3.388 6.192 51.260", "Si 3.639 2.135 51.261", "Ti 5.151 3.969 52.498", "Ti 1.302 1.746 52.498", "Ti 0.330 4.508 53.761", "Ti 3.246 6.192 53.761", "Ti 4.179 1.207 53.761", "Si -1.043 2.130 53.761", "Si -1.708 6.192 53.761", "Si 2.806 3.586 53.761"]}, "notes_on_the_results": {"warnings": ["At the interface r²SCAN puts N 0.88 eV lower as an interstitial, so the main values aren't those of its lowest site.", "In r²SCAN a site about halfway to the interior of Si differs from the like site there by −0.22 eV, so that reference depends on its depth or its neighbours.", "Inside Si, r²SCAN puts N 0.28 eV lower as an interstitial, so the main value from there isn't counted from its lowest site.", "In r²SCAN the segregation energy from Si changes by −0.17 eV at the lower density, so the main value isn't a lone dopant's.", "Inside Ti₅Si₃, r²SCAN puts N 5.03 eV lower as an interstitial, so the main value from there isn't counted from its lowest site.", "In r²SCAN N lies lower inside Ti₅Si₃ than on any site that was found at the interface.", "With spin, a site in the sixth atomic layer of Si kept a moment, but the metal turned magnetic too. It is given without spin, and so lies somewhat too high.", "With spin, a site in the interior of Si kept a moment, but the metal turned magnetic too. It is given without spin, and so lies somewhat too high."]}, "run_times": ["r²SCAN relaxation in our DFT code, 41 runs (138 to 139 atoms): 173 to 558 s each on 16 vCPUs (AMD EPYC).", "search of the dopant's sites with the learned potential PET-MAD (138 atoms): 525 s on 16 vCPUs (AMD EPYC).", "r²SCAN single point in our DFT code, 29 runs (2 to 139 atoms): 3 to 494 s each on 16 vCPUs (AMD EPYC).", "HSE06 single point in our DFT code, 12 runs (138 to 139 atoms): 234 to 465 s each on 32 vCPUs (AMD EPYC).", "HSE06 single point in our DFT code (2 atoms): 7 s on 16 vCPUs (AMD EPYC).", "r²SCAN relaxation in our DFT code, 4 runs (552 atoms): 789 to 1,844 s each on 60 vCPUs (AMD EPYC, Intel Xeon).", "r²SCAN single point in our DFT code, 4 runs (552 atoms): 591 to 1,990 s each on 60 vCPUs (AMD EPYC, Intel Xeon).", "r²SCAN band edges of a bulk crystal in our DFT code, 2 runs (2 atoms): 5 s each on 16 vCPUs (AMD EPYC).", "HSE06 band edges of a bulk crystal in our DFT code (2 atoms): 7 s on 16 vCPUs (AMD EPYC)."]}